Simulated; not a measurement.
{"property": "hyperfine couplings of a paramagnetic defect, as ESR and ENDOR would see them", "host": "monoclinic HfO₂", "formula": "HfO2", "defect": "S on a site of O next to Sr on a site of Hf", "symbol": "S_O–Sr_Hf", "charge": -1, "spin_S": "1/2", "lies_on": "site 2 of O's 2 kinds (3 Hf at a mean 2.08 Å in the crystal)", "method": "Every coupling is calculated by DFT, and not measured, in the plane-wave PAW program VASP 6.6.1 (a patched build), with the tensors as in Szász, Hornos, Marsman and Gali (Phys. Rev. B 88, 075202). Each is under its method's name: the screened hybrid HSE06; DD-PBE0, an unscreened hybrid with a share of 1/ε∞ = 0.22 of exact exchange (with ε∞ from r²SCAN in our DFT code); the meta-GGA r²SCAN; or the GGA PBEsol. With less exact exchange a trapped carrier tends to spread further. The cell has 144 sites, on r²SCAN's lattice from our DFT code, with the Γ point alone, a cutoff of 400 eV and the PAW files Hf_sv, O, S_GW and Sr_sv_GW. The starting structure and the spin came from an earlier search over sites, shapes and spins, in r²SCAN and HSE06 in our DFT code. HSE06 relaxed it at that spin, aiming at forces under 0.05 eV/Å. Each method was then made self-consistent at that one structure and spin, from HSE06's orbitals. The contact term includes VASP's perturbative term for the core's polarisation at O, which VASP finds with a GGA's potential in every method. It leaves out the frozen core's polarisation at Hf, S and Sr. No quadrupole coupling is given for Hf, as the field gradient there depends too much on the PAW file or on spin–orbit coupling. The calculation is scalar-relativistic, with no spin–orbit coupling, and so has no g shift and no orbital term. It has no vibrations either. Nuclear spins, moments and abundances are from EasySpin's table, after Stone (IAEA INDC(NDS)-0658 and 0650).", "lab_check": "For nuclei other than transition-metal guests' own, the method passed its check against 73 measured couplings of 45 centres: HSE06's median error in a coupling's size was 7%, with 65 within 30%. DD-PBE0's was 7%, r²SCAN's 10% and PBEsol's 19%. HSE06's median error in 16 measured quadrupole couplings' sizes was 8%, and 58 of 71 centres had the point group of their source's model. Signs weren't checked, and many of the measured values were read from abstracts or from others' tables. Another 8 measured centres have no finished calculation.", "known_error": "In tests in HSE06 on a few centres, the largest coupling of the atom with the most spin changed by up to 7% in a cell twice as large (5 centres, in SiC, AlN, Si₃N₄ and HfO₂), by up to 3% with a higher cutoff and finer grids (9 centres), and by under 1% when relaxed further (10). In the first two of those tests, weaker couplings changed by up to 11% and 6%. All of those were at the Γ point. For five more centres in smaller cells of InGaZnO₄, In₂O₃ and ZnO, three of them at a mean-value point, the higher cutoff and finer grids changed none by over 4%. In narrower gaps the spin reaches further, and the errors are larger: for Se⁺ in Si, in PBEsol, 512 sites on a mesh changed the nearest Si's coupling by about 20%, and a weaker one by over a factor of two. Each PAW file was tested on a few small radicals or free ions, against all-electron X2C in PySCF in the same functional, with the coupling's operator by our own code. Each isotope below has VASP's error in a for the worst test with s-like spin, and for the worst with pure p or d spin, whose a comes from polarisation alone, where there was such a test. Those errors are percentages of the all-electron HSE06 value, and a positive one lies on the side away from zero. With p or d spin, much of r²SCAN's and PBEsol's difference from HSE06 in a is this error in the core's treatment, so b and the atoms' spins compare the functionals more fairly. The field gradients weren't tested in that way. Quadrupole couplings of B, Zn, Ga, Ge and In may be somewhat off. Searching 61 defects again, with three times the random moves, found a lower state at 7 of their 183 stable charges (4%).", "definitions": "Couplings are for H = S·A·I, with the state's whole spin S, and include the sign of the isotope's magnetic moment. The isotropic part a is the contact term. The axial part b is half of the dipolar principal value of largest size, so an axial tensor has a + 2b along its axis and a − b across it. At g = 2, 28.0 MHz splits a line by 1 mT. Vzz is the electric field gradient's principal value of largest size, and η is |Vxx − Vyy|/|Vzz|. In the methods other than HSE06, b and Vzz are from the principal values whose axes lie nearest to HSE06's. An atom's spin is the net spin, in electrons, of all the space that is nearer to it than to any other atom, so a vacancy's is shared among its neighbours. The parts by angular momentum are those within its PAW sphere, which misses much of a diffuse orbital and can take in some of a neighbour's. Places are in Å from the defect's middle. They and the axes are in the Cartesian frame of the primitive cell below. A small v is a vacancy.", "notes": ["In the search this charge was never the lowest, at any Fermi level in the gap, so it would be seen only out of equilibrium, as after light or irradiation.", "A list of an atom's neighbours stops at twelve, so more can lie within its range of lengths."], "structure_in_HSE06": {"in_words": "One S lies between the sites, with 8 O at 2.33 to 3.02 Å, 3 Hf at 2.44 to 2.73 Å and 1 Sr at 2.92 Å. One Sr lies on a 7-fold site of Hf, with 6 O at 2.27 to 2.47 Å and 1 S at 2.92 Å. A 3-fold site of O is empty, 1.07 Å from the S and 2.18 Å from the Sr. Those two atoms are 2.92 Å apart.", "atoms_as_element_x_y_z_spin": ["S 0.08 0.04 1.27 0.58", "Sr -0.39 0.35 -1.60 0.02", "O 0.77 -1.48 -2.30 0.00", "O 1.61 1.36 -1.18 0.01", "O -1.20 1.88 -3.13 0.00", "O -0.22 -1.43 3.06 0.28", "Hf -1.07 -2.11 1.09 0.01", "Hf 2.35 0.83 0.62 0.00", "O -1.65 1.96 -0.29 0.03", "O -1.65 -0.87 -3.32 0.00", "O -2.11 -1.02 -0.45 0.00", "O 1.03 2.41 1.24 0.04", "Hf -1.29 0.28 3.63 -0.01", "O 0.84 -2.92 1.26 0.00", "O -2.53 -0.82 2.10 0.00", "O -1.99 1.77 2.28 0.00", "O 2.77 -0.75 2.02 0.01", "O 0.44 1.36 3.91 0.00"]}, "spin_on_all_atoms_by_element": {"HSE06": {"Hf": 0.0, "O": 0.41, "S": 0.58, "Sr": 0.02}, "DD-PBE0": {"Hf": 0.0, "O": 0.41, "S": 0.57, "Sr": 0.02}, "r²SCAN": {"Hf": 0.0, "O": 0.42, "S": 0.56, "Sr": 0.02}, "PBEsol": {"Hf": 0.02, "O": 0.44, "S": 0.52, "Sr": 0.02}}, "isotopes": {"³³S": {"I": "3/2", "γ/2π_MHz/T": 3.272, "Q_barn": -0.0678, "natural_abundance_percent": 0.76, "tests_on_radicals": {"with s-like spin": {"all_electron_a_in_HSE06_MHz": 230, "VASP's_error_percent": {"HSE06": 1, "r²SCAN": -3, "PBEsol": 3}}, "with pure p spin": {"all_electron_a_in_HSE06_MHz": 34.3, "VASP's_error_percent": {"HSE06": -1, "r²SCAN": -18, "PBEsol": 18}}, "VASP's_error_in_b_in_HSE06_percent": 0}}, "⁸⁷Sr": {"I": "9/2", "γ/2π_MHz/T": -1.851, "Q_barn": 0.305, "natural_abundance_percent": 7.0, "tests_on_radicals": {"with s-like spin": {"all_electron_a_in_HSE06_MHz": -405, "VASP's_error_percent": {"HSE06": -2, "r²SCAN": 24, "PBEsol": -1}}, "VASP's_error_in_b_in_HSE06_percent": 8}}, "¹⁷O": {"I": "5/2", "γ/2π_MHz/T": -5.774, "Q_barn": -0.0256, "natural_abundance_percent": 0.038, "tests_on_radicals": {"with s-like spin": {"all_electron_a_in_HSE06_MHz": -275, "VASP's_error_percent": {"HSE06": 3, "r²SCAN": 15, "PBEsol": 6}}, "with pure p spin": {"all_electron_a_in_HSE06_MHz": -58.8, "VASP's_error_percent": {"HSE06": 5, "r²SCAN": 69, "PBEsol": 19}}, "VASP's_error_in_b_in_HSE06_percent": 2}}, "¹⁷⁷Hf": {"I": "7/2", "γ/2π_MHz/T": 1.728, "Q_barn": 3.37, "natural_abundance_percent": 18.6, "tests_on_radicals": {"with pure d spin": "none", "with s-like spin": {"all_electron_a_in_HSE06_MHz": 511, "VASP's_error_percent": {"HSE06": 10, "r²SCAN": 10, "PBEsol": 12}}, "VASP's_error_in_b_in_HSE06_percent": -7}}}, "about_the_shells": "No symmetry was imposed on the runs. The approximate point group has those of the crystal's operations that keep the nearby atoms within 0.07 Å (0.2 Å in a flexible network, if its bonds match), and the main spins and their couplings within 15%, in HSE06 or on a mesh if one was run. Spins and tensors are averaged over it, since the supercell and its k-point often have less symmetry than the defect. Where they split like nuclei by more than that, the group found is too low. A shell is the nuclei of one element that lie about as far from the defect's middle and whose principal values match within about 5% of the largest, by symmetry or by chance. Its values are their mean, and its place, neighbours and axis are those of one of them. Only the defect's own atoms, those with the most spin and the most strongly coupled are given, and none that lies nearly as close to the defect's image in the next cell. The values are for one frozen structure, whose spin can be gathered on fewer atoms than ESR finds. A real centre that hops or tunnels between like distortions shows their average, and one on another of the host's sites may differ.", "approximate_point_group": "C1", "shells": [{"nucleus": "³³S", "count": 1, "role": "the defect's own and the one with the most spin in HSE06", "place_Å": "0.08 0.04 1.27", "neighbours": "2 O at 2.33 to 2.56 Å, 3 Hf at 2.44 to 2.73 Å and 1 Sr at 2.92 Å", "spin_on_each_atom": {"HSE06": 0.576, "DD-PBE0": 0.572, "r²SCAN": 0.557, "PBEsol": 0.52}, "spin_in_its_sphere_in_HSE06": {"s": 0.015, "p": 0.378, "d": 0.004}, "isotropic_a_MHz": {"HSE06": 30.9, "DD-PBE0": 28.1, "r²SCAN": 53.7, "PBEsol": 28.4}, "axial_b_MHz": {"HSE06": 61.6, "DD-PBE0": 61.2, "r²SCAN": 59.1, "PBEsol": 55.3}, "principal_values_in_HSE06_MHz": [154, -30.9, -30.4], "axis_of_b_in_HSE06": "0.22 -0.68 0.70", "quadrupole_coupling_eQVzz/h_MHz": {"HSE06": -30.7, "DD-PBE0": -30.5, "r²SCAN": -28.7, "PBEsol": -27.1}, "η_in_HSE06": 0.11}, {"nucleus": "⁸⁷Sr", "count": 1, "role": "the defect's own", "place_Å": "-0.39 0.35 -1.60", "from_the_nearest_atom_with_the_most_spin_Å": 2.92, "neighbours": "6 O at 2.27 to 2.47 Å and 1 S at 2.92 Å", "spin_on_each_atom": {"HSE06": 0.019, "DD-PBE0": 0.019, "r²SCAN": 0.018, "PBEsol": 0.019}, "spin_in_its_sphere_in_HSE06": {"s": 0.002, "p": 0.004, "d": 0.009, "f": 0.002}, "isotropic_a_MHz": {"HSE06": -5.07, "DD-PBE0": -4.92, "r²SCAN": -7.96, "PBEsol": -3.73}, "axial_b_MHz": {"HSE06": -2.17, "DD-PBE0": -2.17, "r²SCAN": -2.25, "PBEsol": -2.06}, "principal_values_in_HSE06_MHz": [-9.41, -2.93, -2.86], "axis_of_b_in_HSE06": "0.22 -0.15 0.96", "quadrupole_coupling_eQVzz/h_MHz": {"HSE06": 67.7, "DD-PBE0": 67.6, "r²SCAN": 67.5, "PBEsol": 63.7}, "η_in_HSE06": 0.51}, {"nucleus": "¹⁷O", "count": 1, "place_Å": "-0.22 -1.43 3.06", "from_the_nearest_atom_with_the_most_spin_Å": 2.33, "neighbours": "3 Hf at 2.06 to 2.25 Å and 1 S at 2.33 Å", "spin_on_each_atom": {"HSE06": 0.281, "DD-PBE0": 0.28, "r²SCAN": 0.277, "PBEsol": 0.266}, "spin_in_its_sphere_in_HSE06": {"s": 0.009, "p": 0.244}, "isotropic_a_MHz": {"HSE06": -58.7, "DD-PBE0": -56.3, "r²SCAN": -69.4, "PBEsol": -39.7}, "core's_part_of_a_in_HSE06_MHz": 40.8, "axial_b_MHz": {"HSE06": -47.5, "DD-PBE0": -47.2, "r²SCAN": -46.4, "PBEsol": -42.5}, "principal_values_in_HSE06_MHz": [-154, -11.6, -10.8], "axis_of_b_in_HSE06": "-0.28 -0.61 0.74", "quadrupole_coupling_eQVzz/h_MHz": {"HSE06": -3.07, "DD-PBE0": -3.07, "r²SCAN": -3.02, "PBEsol": -2.81}, "η_in_HSE06": 0.29}, {"nucleus": "¹⁷O", "count": 1, "place_Å": "1.03 2.41 1.24", "from_the_nearest_atom_with_the_most_spin_Å": 2.56, "neighbours": "3 Hf at 2.09 to 2.15 Å", "spin_on_each_atom": {"HSE06": 0.037, "DD-PBE0": 0.037, "r²SCAN": 0.042, "PBEsol": 0.048}, "spin_in_its_sphere_in_HSE06": {"s": 0.001, "p": 0.029}, "isotropic_a_MHz": {"HSE06": -10.2, "DD-PBE0": -9.89, "r²SCAN": -11.8, "PBEsol": -8.14}, "core's_part_of_a_in_HSE06_MHz": 4.88, "axial_b_MHz": {"HSE06": -6.17, "DD-PBE0": -6.28, "r²SCAN": -7.08, "PBEsol": -7.42}, "principal_values_in_HSE06_MHz": [-22.5, -4.12, -3.85], "axis_of_b_in_HSE06": "0.57 0.77 0.29", "quadrupole_coupling_eQVzz/h_MHz": {"HSE06": 1.44, "DD-PBE0": 1.4, "r²SCAN": 1.25, "PBEsol": 1.14}, "η_in_HSE06": 0.97}, {"nucleus": "¹⁷O", "count": 1, "place_Å": "-1.65 1.96 -0.29", "from_the_nearest_atom_with_the_most_spin_Å": 3.02, "neighbours": "3 Hf at 2.07 to 2.20 Å and 1 Sr at 2.42 Å", "spin_on_each_atom": {"HSE06": 0.028, "DD-PBE0": 0.028, "r²SCAN": 0.03, "PBEsol": 0.033}, "spin_in_its_sphere_in_HSE06": {"s": 0.001, "p": 0.019}, "isotropic_a_MHz": {"HSE06": -8.83, "DD-PBE0": -8.61, "r²SCAN": -10.3, "PBEsol": -7.15}, "core's_part_of_a_in_HSE06_MHz": 3.18, "axial_b_MHz": {"HSE06": -4.03, "DD-PBE0": -4.08, "r²SCAN": -4.53, "PBEsol": -4.63}, "principal_values_in_HSE06_MHz": [-16.9, -4.82, -4.79], "axis_of_b_in_HSE06": "-0.61 0.66 -0.44", "quadrupole_coupling_eQVzz/h_MHz": {"HSE06": 0.95, "DD-PBE0": 0.94, "r²SCAN": 0.96, "PBEsol": 0.87}, "η_in_HSE06": 0.15}, {"nucleus": "¹⁷⁷Hf", "count": 1, "place_Å": "2.35 0.83 0.62", "from_the_nearest_atom_with_the_most_spin_Å": 2.49, "neighbours": "6 O at 2.02 to 2.21 Å and 1 S at 2.49 Å", "spin_on_each_atom": {"HSE06": 0.001, "DD-PBE0": 0.002, "r²SCAN": 0.0, "PBEsol": 0.004}, "spin_in_its_sphere_in_HSE06": {"d": -0.001}, "isotropic_a_MHz": {"HSE06": -12.1, "DD-PBE0": -11.9, "r²SCAN": -15.2, "PBEsol": -9.66}, "axial_b_MHz": {"HSE06": -0.67, "DD-PBE0": -0.65, "r²SCAN": -0.78, "PBEsol": -0.47}, "principal_values_in_HSE06_MHz": [-13.5, -12.0, -10.9]}, {"nucleus": "¹⁷⁷Hf", "count": 1, "place_Å": "-1.29 0.28 3.63", "from_the_nearest_atom_with_the_most_spin_Å": 2.73, "neighbours": "7 O at 2.06 to 2.25 Å and 1 S at 2.73 Å", "spin_on_each_atom": {"HSE06": -0.007, "DD-PBE0": -0.006, "r²SCAN": -0.006, "PBEsol": -0.004}, "spin_in_its_sphere_in_HSE06": {"d": -0.006}, "isotropic_a_MHz": {"HSE06": -11.3, "DD-PBE0": -11.0, "r²SCAN": -11.2, "PBEsol": -9.36}, "axial_b_MHz": {"HSE06": 0.32, "DD-PBE0": 0.31, "r²SCAN": 0.31, "PBEsol": 0.24}, "principal_values_in_HSE06_MHz": [-11.9, -11.3, -10.7]}, {"nucleus": "¹⁷O", "count": 1, "place_Å": "2.77 -0.75 2.02", "from_the_nearest_atom_with_the_most_spin_Å": 2.91, "neighbours": "4 Hf at 2.14 to 2.29 Å", "spin_on_each_atom": {"HSE06": 0.013, "DD-PBE0": 0.013, "r²SCAN": 0.014, "PBEsol": 0.015}, "spin_in_its_sphere_in_HSE06": {"s": 0.001, "p": 0.01}, "isotropic_a_MHz": {"HSE06": -6.28, "DD-PBE0": -6.18, "r²SCAN": -6.87, "PBEsol": -5.54}, "core's_part_of_a_in_HSE06_MHz": 1.55, "axial_b_MHz": {"HSE06": -2.14, "DD-PBE0": -2.16, "r²SCAN": -2.39, "PBEsol": -2.4}, "principal_values_in_HSE06_MHz": [-10.6, -4.21, -4.06], "axis_of_b_in_HSE06": "0.94 -0.26 0.21", "quadrupole_coupling_eQVzz/h_MHz": {"HSE06": -1.02, "DD-PBE0": -1.02, "r²SCAN": -0.99, "PBEsol": -0.94}, "η_in_HSE06": 0.39}], "agreement_between_methods": {"about": "Each is against HSE06. The overlap is 1 − Σ|s − s′|/Σ(|s| + |s′|) over all atoms, and is 1 where their spins are the same. The counts and the mean are over the shells above that have a principal value of 5 MHz or more in HSE06, and the mean is of the changes' sizes, in the principal value whose axis lies nearest to that of HSE06's largest. DD-PBE0 has nearly HSE06's share of exact exchange in this host, so their agreement is little test.", "DD-PBE0": {"overlap_of_the_atoms'_spins": 0.99, "shells_with_the_same_sign_of_a": "8 of 8", "same_strongest_shell": false, "mean_change_in_the_largest_principal_value_percent": 1}, "r²SCAN": {"overlap_of_the_atoms'_spins": 0.97, "shells_with_the_same_sign_of_a": "8 of 8", "same_strongest_shell": true, "mean_change_in_the_largest_principal_value_percent": 14}, "PBEsol": {"overlap_of_the_atoms'_spins": 0.93, "shells_with_the_same_sign_of_a": "8 of 8", "same_strongest_shell": true, "mean_change_in_the_largest_principal_value_percent": 11}}, "host_crystal": {"space_group": "P2_1/c", "primitive_cell_Å": ["5.1136 0.0000 -0.0068", "0.0000 5.1816 0.0000", "-0.8647 0.0000 5.2237"], "supercell_matrix": [[-1, 2, -1], [1, 2, 1], [2, -1, -1]], "nearest_image_Å": 12.4}, "run_times": ["a rough start in PBEsol or PBEsol+U, an HSE06 relaxation, and the couplings in HSE06 and then in the three other methods, in VASP (144 atoms): 11,924 s on 16 vCPUs (AMD EPYC)."]}